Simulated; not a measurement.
{"formula": "MnCoGe", "space_group": "Pnma", "property": "core-level shift in X-ray photoemission", "of": {"line": "Mn 2p", "reference": "ferromagnetic MnP, in space group 62"}, "method": {"name": "r²SCAN without spin–orbit coupling, with a core electron lifted to the Fermi level on one atom in a supercell of 48 atoms, and the valence electrons relaxed (ΔSCF). Our own script subtracts the reference crystal's result", "program": "VASP 6.6.1", "known_error": "Our only tests on magnets were ten lines of Fe, Co, Ni, NiO, Co₃Sn₂S₂, CuBi₂O₄ and VN (to which r²SCAN gives moments), of which divalent Cu's lay 1.5 eV below the measured one, and the others from 0.7 below to 0.4 above, while in ionic oxides without moments most lines were about 1 eV too high."}, "notes": ["A positive shift is a higher binding energy than the reference's. The initial-state part is from the level's depth in the ground state, and the screening part is positive where the hole is screened less well than in the reference. Satellites, vibrations and surfaces are left out.", "The level's depth is from the crystal's own cell, and the screening part from two runs of the supercell with the same settings, with the hole and without. There the hole's atom is a species of its own, and the others may have softer PAW files.", "The reference was calculated at its measured structure.", "The remaining notes are on the crystal's structure and ground state.", "A real form can lie above another if it is made at high pressure or temperature. DFT can also misrank two forms, as r²SCAN puts rutile above anatase, and hcp Co above bcc.", "r²SCAN puts the magnetic metals Cr, Fe and Co too low in energy beside many of their compounds, so one that has been made can seem unstable, most of all where that element is among its competing phases.", "r²SCAN can give a metal moments that are too large, or that the real one lacks, and can choose the wrong order.", "r²SCAN's large moments on Mn made several metals' volumes over 5% too large in our tests."], "structure": {"cell": {"a": 5.903, "b": 3.827, "c": 6.891}, "sites": [["Mn", "4c", 0.0148, 0.25, 0.194], ["Co", "4c", 0.161, 0.25, 0.558], ["Ge", "4c", 0.2707, 0.25, 0.882]], "relaxed_in": "r²SCAN", "starting_structure": "a calculated one from the Materials Project"}, "values": {"binding_energy_from_the_fermi_level_eV": 638.88, "binding_energy_shift_eV": 0.18, "initial_state_part_eV": -0.43, "screening_part_eV": 0.6, "counted_from": "the Fermi level", "reference_counted_from": "the Fermi level"}, "ground_state": {"method": "r²SCAN", "program": "our DFT code", "energy_above_hull_meV_per_atom": 21, "magnetic_order": "ferromagnetic"}, "notes_on_the_results": {"notes": ["The spins were started in the crystal's ferromagnetic order. The calculated moment on Mn, if it is real, would split the line into a multiplet. That is left out, since the level is averaged over both spins, so a spectrum's tallest peak may lie elsewhere. The hole changes its atom's valence moment from 3.5 to 3.0 μB. A real line then has satellites, and this is the energy of its best screened part.", "In the reference, the hole changes its atom's moment from 1.9 to 0.3 μB, which is part of the screening there.", "The remaining notes are on the crystal's structure and ground state.", "The crystal lies 21 meV per atom above another structure of this formula, one built by analogy with a form of MnRhGe, in space group Ima2."]}, "run_times": {"this_property": ["VASP, r²SCAN ground state with its core levels, 2 runs (spin-polarised): 4.5 min (8 atoms, 896 k-points) and 16 min (12 atoms, 540 k-points) on 16 vCPUs (Intel Xeon).", "VASP, r²SCAN ΔSCF core-level binding energy from a ground state and a core-hole run, 2 runs (spin-polarised): 39 min (32 atoms, 4×4×4 k-mesh) and 54 min (48 atoms, 45 k-points) on 16 vCPUs (Intel Xeon).", "Together these used 30 vCPU-hours.", "Its runs, timed or not, include those on its reference."]}}